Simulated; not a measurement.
{"formula": "ThIn3", "space_group": "Pm-3m", "property": "optical response and colour of a metal", "method": {"name": "r²SCAN", "program": "dft", "known_error": "In our tests on 21 metals, its reflectance near 633 nm missed the measured one by 4 percentage points in the median, but by 19 to 28 in copper, TiN and AuAl₂, and in an earlier test by 38 in VN."}, "notes": ["The spectrum is that of independent particles, without local fields or spin–orbit coupling. The free electrons' damping isn't calculated, but taken as 0.1 eV. The transitions between bands are smeared by 0.1 eV, and their lifetimes, which would smooth peaks and dips, are left out.", "A reflectance is a flat surface's at normal incidence, and the colour is that of its mirror reflection in daylight. They and ε are means over polarisations. The film is free-standing and has that mean ε, and the sunlight is AM1.5G. The sphere is far smaller than the wavelength, and a value for a range is a mean over photon energy. The dip is the lowest clear local minimum from 390 to 750 nm, and its place is only rough.", "The lowest plasmon is taken as the first energy at which ε₁ rises through zero with an ε₂ under 2, or under 5 if that zero is sharp. The strongest peak of energy loss can lie far higher. Over 8 eV ε₁ often grazes zero, so the plasmon can be many eV wide, and another zero could have counted. Its energy hasn't been tested against measurement."], "structure": {"cell": {"a": 4.724}, "sites": [["Th", "1a", 0, 0, 0], ["In", "3c", 0, 0.5, 0.5]], "relaxed_in": "r²SCAN", "starting_structure": "a calculated one from the Materials Project"}, "values": {"unscreened_plasma_energy_of_free_electrons_eV": 6.45, "lowest_plasmon_eV": 12.4, "interband_onset_eV": null, "reflectance_percent": {"450 nm": 67, "550 nm": 69, "633 nm": 66, "650 nm": 66}, "permittivity_at_633_nm": {"ε1": -11, "ε2": 23}, "dip_in_reflectance": {"wavelength_nm": 650, "reflectance_percent": 66}, "interband_ε2": {"0.5 eV": 58, "0.75 eV": 48, "1 eV": 35, "1.25 eV": 29, "1.5 eV": 23, "2 eV": 22, "3 eV": 7.2, "5 eV": 11}, "plasmonic_quality_−ε1/ε2_at_633_nm": 0.49, "colour_CIELAB": {"L*": 87, "a*": -4, "b*": 2, "C*": 5}, "sunlight_absorbed_by_an_opaque_piece_percent": 29, "daylight_through_a_10_nm_film_percent": 20, "absorption_of_a_small_sphere_in_water_um2_per_um3": {"400 to 700 nm": 18, "700 to 1350 nm": 4.1}, "mean_interband_ε2_from_800_to_2500_nm": 37}, "ground_state": {"method": "r²SCAN", "program": "dft", "energy_above_hull_meV_per_atom": 0, "magnetic_order": "none"}, "notes_on_the_results": {"notes": ["The mean ε₁ first rises through zero at 4.23 eV, but with an ε₂ of 8.3 that is too damped to count as a plasmon. The lowest zero that is sharp, or has little loss, is the plasmon at 12.40 eV.", "Up to 8 eV, the mean ε₂ of the transitions between bands has a local peak of 11 at 5.0 eV. It is already over 1 at 0.3 eV, the lowest energy that is looked at, so no onset is given. A clear window, in which it stays under 1 just above the plasmon, is looked for only where the plasmon lies under 5 eV.", "Between 0.5 and 5 eV, a small sphere of it in water absorbs with its most prominent peak at 3.64 eV, where its cross-section for each volume is 53 μm² per μm³ and ε is −2.3 + 7.1i. The sphere's plasmon needs ε₁ near −3.5 and a small ε₂."]}, "run_times": {"this_property": ["r²SCAN single point with independent-particle optics (4 atoms, 9×9×9 k-mesh, 42 empty bands): 96 s on 4 vCPUs (AMD EPYC)."]}}